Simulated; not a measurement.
{"formula": "RbAgPu2Te4", "space_group": "Cmcm", "property": "orbital make-up of the electronic states", "method": {"name": "r²SCAN+rVV10, with Löwdin's projections of the states", "program": "our DFT code", "known_error": "In our tests on 61 crystals, our DFT code and VASP agreed within 0.05 eV on a centre and 1 point on a share nine times in ten, but another choice of orbitals often changes a share by 10 to 60% of itself, and typically moves a centre by 0.1 eV, or by 0.3 for an early metal's d and 0.7 for a metal's p."}, "notes": ["Our DFT code projects the states on free atoms' orbitals, made orthogonal by Löwdin's method, and our own script averages over energy, so counts and shares are approximate.", "A shell's centre is the mean energy of the middle 80% of its filled states, over all its element's atoms, and its marks are the means around their 10% and 90% points. Its count includes its share of the bonds, so a formally empty shell has one too.", "Energies are from the valence-band top, and states are counted down to −12 eV, or −17 for Rb 4p, Pu 6d, Te 5s and Te 5p. A shell may have gaps between its marks, so its centre is a mean and needn't be a level. Weight in a distant band can pull a mark far out, and the centre too.", "In reality the 5f states of Pu are much changed by spin–orbit coupling and by correlation, which are left out, so their figures are only a rough guide.", "The shares of the highest filled and the lowest empty state are means over any states that are degenerate with them. Those within 0.3 eV can differ, since a flatter band nearby can outweigh that state.", "The rest of the states lies in shells that aren't named, such as most elements' outer s, or in no orbital, as between the atoms. Most metals' empty p shells aren't projected on, so their neighbours' counts and shares take in part of that weight.", "The d shell of Pu is wide enough to take in part of the neighbours' states, so its weight in the filled states can be too high.", "These states are calculated without spin–orbit coupling, which would split Rb 4p and Te 5p.", "The remaining notes are on the crystal's structure and ground state.", "A partly filled 5f shell has several states in r²SCAN, and a calculation can end in one that is up to 0.1 eV per atom above the lowest, with another gap and another ranking of the magnetic orders.", "r²SCAN+rVV10 can choose the wrong magnetic order, or give one to a crystal that really has none."], "caution": "The crystal's structure or ground state is in some doubt; see the notes after the results.", "values": {"filled_shells": {"Rb 4p": {"electrons_per_atom": 6.0, "centre_eV": -11.23, "lower_mark_eV": -11.5, "upper_mark_eV": -10.6}, "Ag 4d": {"electrons_per_atom": 9.9, "centre_eV": -4.35, "lower_mark_eV": -4.7, "upper_mark_eV": -2.5}, "Pu 6d": {"electrons_per_atom": 2.1, "centre_eV": null, "lower_mark_eV": null, "upper_mark_eV": -1.3}, "Pu 5f": {"electrons_per_atom": 5.4, "centre_eV": -0.91, "lower_mark_eV": -1.8, "upper_mark_eV": -0.4}, "Te 5s": {"electrons_per_atom": 1.6, "centre_eV": -10.7, "lower_mark_eV": -11.4, "upper_mark_eV": -9.3}, "Te 5p": {"electrons_per_atom": 4.5, "centre_eV": -2.18, "lower_mark_eV": -4.1, "upper_mark_eV": -0.9}}, "shares_within_0.3_eV_of_the_valence_band_top_percent": {"Pu 5f": 53, "Te 5p": 38, "Ag 4d": 4, "Pu 6d": 3, "the rest": 2}, "shares_within_0.3_eV_of_the_conduction_band_bottom_percent": {"Pu 5f": 86, "Te 5p": 8, "Pu 6d": 4, "the rest": 1}, "shares_of_the_highest_filled_state_percent": {"Te 5p": 55, "Pu 5f": 38, "Ag 4d": 4, "Pu 6d": 1, "the rest": 2}, "shares_of_the_lowest_empty_state_percent": {"Pu 5f": 93, "Te 5p": 3, "Pu 6d": 2, "the rest": 1}}, "structure": {"cell": {"a": 4.532, "b": 15.471, "c": 15.621}, "sites": [["Rb", "4c", 0, 0.1217, 0.25], ["Ag", "4c", 0, 0.8442, 0.25], ["Pu", "8f", 0, 0.3697, 0.065], ["Te", "4a", 0, 0, 0], ["Te", "4c", 0, 0.4474, 0.25], ["Te", "8f", 0, 0.2634, 0.607]], "relaxed_in": "r²SCAN+rVV10", "starting_structure": "a calculated one from the Alexandria database"}, "ground_state": {"method": "r²SCAN+rVV10", "program": "our DFT code", "energy_above_hull_meV_per_atom": 0, "magnetic_order": "antiferromagnetic"}, "notes_on_the_results": {"notes": ["Part of Pu 6d lies far down, among the s bands, which pull its lower mark down to −10.7 eV, and can pull its centre too, which comes out at −3.60 eV, so neither is given as a value.", "The highest energy at which Rb 4p holds most of the states is −11.03 eV, with no empty range between that and the next filled states.", "The remaining notes are on the crystal's structure and ground state.", "The ground state's moments on plutonium are the spins alone, without the orbital moments that spin–orbit coupling brings. The real moments on plutonium, and their order, may be quite different, or they may vanish.", "In r²SCAN+rVV10, a gap as narrow as this crystal's is often half the real one, or less."]}, "run_times": {"this_property": ["Our DFT code, r²SCAN+rVV10 single point with density of states (16 atoms, 147 k-points, 676-point k-mesh for the density of states, spin-polarised): 5.1 min on 16 vCPUs (AMD EPYC)."]}}